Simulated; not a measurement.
{"material": "amorphous Y₀.₆Al₀.₄O₀.₉₁N₀.₃₉ on Si", "family": "amorphous insulators on silicon, germanium and other cubic channels", "design": {"channel": "Si", "host": "Y", "guest": "Al", "share": 0.4, "nitrogen": 0.3}, "what": "one periodic stack of amorphous Y₀.₆Al₀.₄O₀.₉₁N₀.₃₉ and Si(001), with two interfaces", "formula": "Al21Y32N25O58Si88", "method": "A stack is periodic, with two abrupt interfaces on Si(001), and has no native oxide, interlayer, hydrogen or fixed charge. The insulator has just enough extra anions to take the electrons of the faces' cut bonds. The insulator was melted and quenched between the faces by the learned potential PET-MAD, with every mass set to 25 u, under restraints that keep the channel whole, its back bonds free of anions, the anions apart and the film unpolarised. Then r²SCAN relaxed it for up to about eight steps at one k-point, with the channel's inner planes held, and lined up the two sides by the potentials at their atoms. The insulator's edges are medians over 6 cells of the glass alone, which PET-MAD quenched and r²SCAN relaxed. They are from PBE0 with 1/ε∞ of exact exchange, in one snapshot of PET-MAD's zero-point and 300 K vibrations. The channel's edges are HSE06's at r²SCAN's lattice, with the valence edge raised as spin–orbit coupling raises r²SCAN's. The code is our DFT code, but for the channel's lattice and spin–orbit shift and the glass's ε∞, which are VASP's.", "check_against_measurements": {"summary": "This method failed its check, against internal photoemission from one group on 12 channels and photoemission from seven groups on silicon. Between channels, a change in the insulator's conduction edge over the channel's valence edge was 0.68 eV off (root mean square), where 0.5 was allowed and predicting no change gives 0.70. A change of insulator was 0.69 eV off for electrons, against 0.64, and 0.87 for holes, against 0.92. Without silica, both were about twice as far off as predicting no change. Against internal photoemission, the conduction edges of insulators other than silica lay 0.5 eV too low on silicon, on average, and 0.5 eV too high on germanium. Barriers for holes were 0.7 eV too high on average, and Al₂O₃'s and HfO₂'s on silicon 0.9 to 2.3 eV too high. Nine of the alloy channels weren't compared, SiGe among them. The channel's gap, which the barrier for electrons subtracts, is unchecked, as are the density, the permittivity and the bonds.", "properties": {}}, "caveats": ["The potential feels no long-range field, and it sets where the ions near the interface end up, and so the interface's dipole. Melting eight pairs again in r²SCAN moved their mean barriers by up to 0.7 eV, and the standard errors leave that out.", "A stack has a gap if r²SCAN gives it over 0.3 eV at its one k-point. The others are averaged in, and the mean is unsound if they are the majority.", "By our own rule, a cell is partly crystallised if its cations' strongest Bragg peak is over half a perfect crystal's. Glassy ones have 0.15 to 0.4 of it, and some lie between.", "The hybrid's gaps of these glasses can miss those of real films by about 2 eV either way. Silica's is 9.9 eV against a measured 8.9 (Afanas'ev and Stesmans, 2000)."], "against_photoemission": "This very pair wasn't compared. In the check's Y₂O₃ on Si, the insulator's conduction edge over the channel's valence edge is 0.13 eV below the median of 2 series of measurements (whose values span 0.4 eV), and the barrier for holes is 0.14 eV below the median of 2 series of measurements (whose values span 0.8 eV). Nitrogen moves the valence edge, and this design may miss by another amount.", "this_stack": {"electron_barrier_ev": 1.551, "hole_barrier_ev": 1.616, "r2scan_gap_at_one_k_point_ev": 1.192}, "mean_of_all_stacks": {"electron_barrier_ev": 1.433, "hole_barrier_ev": 1.738, "percent_with_a_gap": 60.0}, "partly_crystallised": false, "strongest_bragg_peak_of_the_cations": 0.207, "mean_atom_of_the_channel_faces": {"bonds_to_insulator_anions": 2.0, "bonds_to_insulator_cations": 0.062, "bonds_along_the_face": 0.0, "share_with_under_four_bonds": 0.0}, "largest_force_left_ev_angstrom": 0.087, "quench_ps": 13.8, "structure_from_learned_potential": {"lattice_angstrom": [[10.88, 0.0, 0.0], [0.0, 10.88, 0.0], [0.0, 0.0, 31.987]], "sites_fractional": [["Si", 0.9682, 0.9891, 0.4276], ["Si", 0.2748, 0.2555, 0.4268], ["Si", 0.9864, 0.4808, 0.4278], ["Si", 0.2555, 0.7774, 0.4203], ["Si", 0.4796, 0.9786, 0.4213], ["Si", 0.7654, 0.2978, 0.4325], ["Si", 0.4632, 0.4887, 0.4228], ["Si", 0.7742, 0.7632, 0.4308], ["Si", 0.1225, 0.3638, 0.3859], ["Si", 0.38, 0.1262, 0.3809], ["Si", 0.1152, 0.8897, 0.3816], ["Si", 0.3608, 0.6275, 0.3807], ["Si", 0.6207, 0.3848, 0.3854], ["Si", 0.8623, 0.1379, 0.3874], ["Si", 0.6263, 0.8639, 0.3846], ["Si", 0.8801, 0.625, 0.3855], ["Si", 0.9967, 0.2455, 0.3417], ["Si", 0.2493, 0.0042, 0.3393], ["Si", 0.9996, 0.7504, 0.3407], ["Si", 0.2405, 0.4945, 0.3406], ["Si", 0.5065, 0.2536, 0.3405], ["Si", 0.7464, 0.0022, 0.3427], ["Si", 0.4988, 0.7467, 0.3403], ["Si", 0.7503, 0.5042, 0.3418], ["Si", 0.125, 0.125, 0.2976], ["Si", 0.375, 0.375, 0.2976], ["Si", 0.125, 0.625, 0.2976], ["Si", 0.375, 0.875, 0.2976], ["Si", 0.625, 0.125, 0.2976], ["Si", 0.875, 0.375, 0.2976], ["Si", 0.625, 0.625, 0.2976], ["Si", 0.875, 0.875, 0.2976], ["Si", 0.0, 0.0, 0.2551], ["Si", 0.25, 0.25, 0.2551], ["Si", 0.0, 0.5, 0.2551], ["Si", 0.25, 0.75, 0.2551], ["Si", 0.5, 0.0, 0.2551], ["Si", 0.75, 0.25, 0.2551], ["Si", 0.5, 0.5, 0.2551], ["Si", 0.75, 0.75, 0.2551], ["Si", 0.125, 0.375, 0.2126], ["Si", 0.375, 0.125, 0.2126], ["Si", 0.125, 0.875, 0.2126], ["Si", 0.375, 0.625, 0.2126], ["Si", 0.625, 0.375, 0.2126], ["Si", 0.875, 0.125, 0.2126], ["Si", 0.625, 0.875, 0.2126], ["Si", 0.875, 0.625, 0.2126], ["Si", 0.0, 0.25, 0.1701], ["Si", 0.25, 0.0, 0.1701], ["Si", 0.0, 0.75, 0.1701], ["Si", 0.25, 0.5, 0.1701], ["Si", 0.5, 0.25, 0.1701], ["Si", 0.75, 0.0, 0.1701], ["Si", 0.5, 0.75, 0.1701], ["Si", 0.75, 0.5, 0.1701], ["Si", 0.125, 0.125, 0.1275], ["Si", 0.375, 0.375, 0.1275], ["Si", 0.125, 0.625, 0.1275], ["Si", 0.375, 0.875, 0.1275], ["Si", 0.625, 0.125, 0.1275], ["Si", 0.875, 0.375, 0.1275], ["Si", 0.625, 0.625, 0.1275], ["Si", 0.875, 0.875, 0.1275], ["Si", 0.0022, 0.9986, 0.0851], ["Si", 0.2564, 0.2434, 0.083], ["Si", 0.0004, 0.4985, 0.0851], ["Si", 0.2523, 0.7482, 0.0869], ["Si", 0.502, 0.0006, 0.0817], ["Si", 0.7447, 0.2553, 0.0853], ["Si", 0.503, 0.4992, 0.0834], ["Si", 0.7499, 0.7506, 0.0832], ["Si", 0.1321, 0.375, 0.0435], ["Si", 0.3768, 0.121, 0.0354], ["Si", 0.122, 0.8616, 0.0443], ["Si", 0.3836, 0.6361, 0.0427], ["Si", 0.6149, 0.3658, 0.0383], ["Si", 0.883, 0.1384, 0.0468], ["Si", 0.6393, 0.8835, 0.0375], ["Si", 0.8705, 0.6175, 0.0419], ["Si", 0.9914, 0.2703, 0.0001], ["Si", 0.2579, 0.963, 0.0002], ["Si", 0.0169, 0.7178, 0.9997], ["Si", 0.2382, 0.5239, 0.005], ["Si", 0.5209, 0.2204, 0.9861], ["Si", 0.7561, 0.0427, 0.9993], ["Si", 0.4908, 0.7775, 0.9968], ["Si", 0.7636, 0.4739, 0.9984], ["Y", 0.486, 0.2345, 0.8687], ["Al", 0.8281, 0.2279, 0.7399], ["N", 0.58, 0.8388, 0.6832], ["Y", 0.5694, 0.8398, 0.5038], ["O", 0.1008, 0.7708, 0.6468], ["O", 0.5421, 0.0221, 0.4649], ["Al", 0.6479, 0.1726, 0.6018], ["Y", 0.3395, 0.7234, 0.5669], ["O", 0.2522, 0.2895, 0.7519], ["O", 0.2215, 0.777, 0.8918], ["O", 0.873, 0.1362, 0.8645], ["O", 0.6183, 0.0238, 0.8123], ["N", 0.4821, 0.1368, 0.5893], ["Y", 0.767, 0.9298, 0.6753], ["Y", 0.9536, 0.5256, 0.9239], ["O", 0.696, 0.3267, 0.7203], ["Al", 0.8, 0.9908, 0.5771], ["Y", 0.795, 0.22, 0.9251], ["N", 0.4533, 0.2795, 0.9419], ["O", 0.8465, 0.968, 0.8135], ["O", 0.1103, 0.4343, 0.9007], ["Al", 0.4502, 0.9681, 0.8127], ["Y", 0.2738, 0.3922, 0.5115], ["O", 0.5674, 0.471, 0.879], ["N", 0.1803, 0.9669, 0.9535], ["O", 0.7077, 0.8058, 0.7732], ["N", 0.7532, 0.0741, 0.7333], ["O", 0.0852, 0.5472, 0.7057], ["O", 0.2157, 0.3376, 0.576], ["O", 0.708, 0.2335, 0.4746], ["O", 0.7145, 0.8936, 0.5433], ["N", 0.041, 0.2085, 0.9541], ["Y", 0.2147, 0.7227, 0.8246], ["N", 0.6552, 0.1435, 0.9785], ["Al", 0.0229, 0.045, 0.9447], ["O", 0.2333, 0.1035, 0.6921], ["Al", 0.1106, 0.6719, 0.5093], ["O", 0.004, 0.3496, 0.529], ["O", 0.7212, 0.1468, 0.5511], ["N", 0.39, 0.0451, 0.8594], ["Y", 0.7955, 0.7079, 0.5637], ["O", 0.1849, 0.757, 0.4652], ["Al", 0.5912, 0.3312, 0.6755], ["O", 0.8671, 0.7576, 0.7025], ["Y", 0.2918, 0.5305, 0.6875], ["N", 0.46, 0.3585, 0.5358], ["O", 0.1398, 0.8188, 0.5406], ["Y", 0.4668, 0.7649, 0.7443], ["Al", 0.0618, 0.3756, 0.5793], ["O", 0.8731, 0.8764, 0.4396], ["O", 0.0211, 0.9585, 0.8971], ["N", 0.3509, 0.6477, 0.6328], ["O", 0.4529, 0.9958, 0.7564], ["N", 0.0522, 0.2773, 0.8196], ["Y", 0.5784, 0.6415, 0.6541], ["O", 0.0445, 0.8151, 0.8194], ["Y", 0.3625, 0.9133, 0.9082], ["Al", 0.104, 0.2171, 0.7672], ["Al", 0.7326, 0.9658, 0.7755], ["Al", 0.7242, 0.5007, 0.8896], ["O", 0.0122, 0.0356, 0.6597], ["O", 0.5355, 0.7265, 0.9509], ["Al", 0.1442, 0.394, 0.8487], ["N", 0.8179, 0.6403, 0.8828], ["N", 0.3909, 0.9244, 0.5311], ["Y", 0.0641, 0.9236, 0.6022], ["Y", 0.056, 0.2379, 0.665], ["N", 0.839, 0.381, 0.883], ["Y", 0.3444, 0.425, 0.7924], ["Al", 0.791, 0.4355, 0.6061], ["Y", 0.4058, 0.3266, 0.6067], ["O", 0.362, 0.3803, 0.4395], ["N", 0.9581, 0.3937, 0.6215], ["Al", 0.3158, 0.2373, 0.702], ["O", 0.249, 0.3382, 0.6646], ["Y", 0.67, 0.4525, 0.7734], ["O", 0.7205, 0.7155, 0.4752], ["Al", 0.89, 0.2844, 0.8393], ["Y", 0.5043, 0.4935, 0.9424], ["Y", 0.5652, 0.1641, 0.7539], ["Y", 0.8502, 0.761, 0.8291], ["Al", 0.2672, 0.7829, 0.6527], ["O", 0.8838, 0.3768, 0.9829], ["N", 0.2956, 0.8278, 0.7076], ["O", 0.255, 0.1976, 0.4736], ["N", 0.7676, 0.5988, 0.6233], ["Y", 0.015, 0.477, 0.7631], ["N", 0.9872, 0.2757, 0.7287], ["O", 0.9469, 0.0541, 0.5612], ["O", 0.5235, 0.3237, 0.7979], ["N", 0.8729, 0.398, 0.4545], ["Y", 0.5909, 0.5052, 0.521], ["O", 0.6521, 0.1433, 0.8861], ["Al", 0.7351, 0.0327, 0.8564], ["O", 0.5442, 0.6815, 0.5497], ["O", 0.3613, 0.8836, 0.4377], ["Y", 0.1244, 0.9493, 0.7117], ["N", 0.2999, 0.9184, 0.6185], ["O", 0.4006, 0.81, 0.8116], ["O", 0.9642, 0.6281, 0.5329], ["O", 0.3881, 0.5687, 0.7494], ["O", 0.6373, 0.6025, 0.7254], ["O", 0.7831, 0.4705, 0.5447], ["O", 0.8708, 0.8533, 0.6051], ["O", 0.1187, 0.6052, 0.9897], ["Y", 0.8938, 0.1781, 0.5117], ["O", 0.02, 0.0465, 0.4716], ["Y", 0.0288, 0.0244, 0.8327], ["Al", 0.7646, 0.6935, 0.7383], ["O", 0.4865, 0.4548, 0.667], ["Y", 0.4247, 0.9867, 0.68], ["N", 0.1667, 0.5237, 0.8118], ["O", 0.3833, 0.8807, 0.9834], ["O", 0.3034, 0.4764, 0.9621], ["O", 0.054, 0.5375, 0.4703], ["N", 0.7145, 0.5234, 0.951], ["Y", 0.2357, 0.3055, 0.9314], ["Al", 0.0978, 0.8344, 0.9216], ["Al", 0.3932, 0.999, 0.5814], ["O", 0.7352, 0.8849, 0.8795], ["Y", 0.9602, 0.6304, 0.6582], ["O", 0.8601, 0.0133, 0.9608], ["N", 0.4784, 0.2061, 0.6921], ["O", 0.8021, 0.3016, 0.7915], ["O", 0.8399, 0.5902, 0.7754], ["N", 0.9747, 0.7485, 0.9494], ["N", 0.6643, 0.3263, 0.6229], ["Al", 0.9189, 0.4807, 0.5089], ["O", 0.1073, 0.0555, 0.7702], ["O", 0.7271, 0.0482, 0.6235], ["Y", 0.7579, 0.7692, 0.9316], ["Y", 0.5437, 0.1711, 0.5159], ["Y", 0.2178, 0.9504, 0.4943], ["O", 0.2971, 0.3341, 0.8616], ["O", 0.5067, 0.5597, 0.4639], ["O", 0.2355, 0.584, 0.5297]]}, "structure_after_r2scan": {"lattice_angstrom": [[10.88, 0.0, 0.0], [0.0, 10.88, 0.0], [0.0, 0.0, 31.987]], "sites_fractional": [["Si", 0.9696, 0.987, 0.4271], ["Si", 0.2743, 0.2562, 0.426], ["Si", 0.9869, 0.4791, 0.4279], ["Si", 0.2546, 0.7752, 0.4204], ["Si", 0.4791, 0.9754, 0.4217], ["Si", 0.7651, 0.2959, 0.433], ["Si", 0.4637, 0.4886, 0.4228], ["Si", 0.7737, 0.7631, 0.4295], ["Si", 0.1219, 0.3633, 0.3857], ["Si", 0.3808, 0.1248, 0.3812], ["Si", 0.1155, 0.8879, 0.3813], ["Si", 0.3612, 0.6265, 0.3806], ["Si", 0.6211, 0.3837, 0.3857], ["Si", 0.8627, 0.137, 0.3878], ["Si", 0.6256, 0.8633, 0.3842], ["Si", 0.8812, 0.6241, 0.3855], ["Si", 0.996, 0.2448, 0.3414], ["Si", 0.2494, 0.0034, 0.3394], ["Si", 0.9993, 0.7497, 0.3403], ["Si", 0.2405, 0.4938, 0.3403], ["Si", 0.5062, 0.2532, 0.3404], ["Si", 0.7467, 0.0018, 0.3425], ["Si", 0.4983, 0.7463, 0.34], ["Si", 0.7506, 0.5035, 0.3417], ["Si", 0.125, 0.125, 0.2976], ["Si", 0.375, 0.375, 0.2976], ["Si", 0.125, 0.625, 0.2976], ["Si", 0.375, 0.875, 0.2976], ["Si", 0.625, 0.125, 0.2976], ["Si", 0.875, 0.375, 0.2976], ["Si", 0.625, 0.625, 0.2976], ["Si", 0.875, 0.875, 0.2976], ["Si", 0.0, 0.0, 0.2551], ["Si", 0.25, 0.25, 0.2551], ["Si", 0.0, 0.5, 0.2551], ["Si", 0.25, 0.75, 0.2551], ["Si", 0.5, 0.0, 0.2551], ["Si", 0.75, 0.25, 0.2551], ["Si", 0.5, 0.5, 0.2551], ["Si", 0.75, 0.75, 0.2551], ["Si", 0.125, 0.375, 0.2126], ["Si", 0.375, 0.125, 0.2126], ["Si", 0.125, 0.875, 0.2126], ["Si", 0.375, 0.625, 0.2126], ["Si", 0.625, 0.375, 0.2126], ["Si", 0.875, 0.125, 0.2126], ["Si", 0.625, 0.875, 0.2126], ["Si", 0.875, 0.625, 0.2126], ["Si", 0.0, 0.25, 0.1701], ["Si", 0.25, 0.0, 0.1701], ["Si", 0.0, 0.75, 0.1701], ["Si", 0.25, 0.5, 0.1701], ["Si", 0.5, 0.25, 0.1701], ["Si", 0.75, 0.0, 0.1701], ["Si", 0.5, 0.75, 0.1701], ["Si", 0.75, 0.5, 0.1701], ["Si", 0.125, 0.125, 0.1275], ["Si", 0.375, 0.375, 0.1275], ["Si", 0.125, 0.625, 0.1275], ["Si", 0.375, 0.875, 0.1275], ["Si", 0.625, 0.125, 0.1275], ["Si", 0.875, 0.375, 0.1275], ["Si", 0.625, 0.625, 0.1275], ["Si", 0.875, 0.875, 0.1275], ["Si", 0.0032, 0.9979, 0.0853], ["Si", 0.2572, 0.2428, 0.0833], ["Si", 0.0015, 0.4979, 0.0854], ["Si", 0.2524, 0.748, 0.0868], ["Si", 0.5027, 0.9991, 0.0818], ["Si", 0.7458, 0.2537, 0.0855], ["Si", 0.5042, 0.4979, 0.0835], ["Si", 0.7509, 0.7492, 0.0833], ["Si", 0.133, 0.3745, 0.0439], ["Si", 0.3769, 0.1198, 0.0354], ["Si", 0.1213, 0.8608, 0.0441], ["Si", 0.3849, 0.6348, 0.0431], ["Si", 0.6161, 0.3643, 0.0381], ["Si", 0.8846, 0.137, 0.0469], ["Si", 0.6411, 0.8818, 0.0374], ["Si", 0.8718, 0.6158, 0.0419], ["Si", 0.9934, 0.2692, 0.0003], ["Si", 0.2596, 0.9608, 0.0006], ["Si", 0.0182, 0.7158, 0.9996], ["Si", 0.2397, 0.5234, 0.0054], ["Si", 0.5222, 0.2182, 0.9868], ["Si", 0.758, 0.041, 0.9995], ["Si", 0.4916, 0.7755, 0.9973], ["Si", 0.7663, 0.4712, 0.9986], ["Y", 0.4861, 0.2284, 0.8699], ["Al", 0.828, 0.2224, 0.7401], ["N", 0.5803, 0.8336, 0.6833], ["Y", 0.5689, 0.8304, 0.5042], ["O", 0.1023, 0.7645, 0.6472], ["O", 0.5422, 0.0166, 0.4655], ["Al", 0.6493, 0.1635, 0.6019], ["Y", 0.34, 0.7164, 0.5684], ["O", 0.2519, 0.2872, 0.7516], ["O", 0.2208, 0.7736, 0.8914], ["O", 0.8734, 0.1322, 0.8637], ["O", 0.6188, 0.018, 0.8124], ["N", 0.4837, 0.1282, 0.5895], ["Y", 0.7682, 0.9226, 0.6754], ["Y", 0.955, 0.5223, 0.9244], ["O", 0.6964, 0.3206, 0.7204], ["Al", 0.8007, 0.9815, 0.5769], ["Y", 0.7954, 0.2134, 0.925], ["N", 0.4553, 0.2765, 0.9424], ["O", 0.8461, 0.9619, 0.8133], ["O", 0.1106, 0.4306, 0.9009], ["Al", 0.4519, 0.9623, 0.8136], ["Y", 0.2739, 0.386, 0.5118], ["O", 0.5677, 0.4688, 0.8804], ["N", 0.1821, 0.9628, 0.9539], ["O", 0.7067, 0.8001, 0.7729], ["N", 0.753, 0.0683, 0.7331], ["O", 0.0851, 0.5402, 0.7058], ["O", 0.2143, 0.3244, 0.5755], ["O", 0.708, 0.2321, 0.4754], ["O", 0.7128, 0.8841, 0.544], ["N", 0.046, 0.2067, 0.955], ["Y", 0.2158, 0.7192, 0.8244], ["N", 0.6561, 0.1407, 0.9788], ["Al", 0.0263, 0.043, 0.9456], ["O", 0.2326, 0.0988, 0.6924], ["Al", 0.1112, 0.6652, 0.5099], ["O", 0.0026, 0.3424, 0.5287], ["O", 0.7222, 0.1372, 0.5511], ["N", 0.392, 0.0384, 0.8605], ["Y", 0.7933, 0.6981, 0.5643], ["O", 0.1852, 0.7511, 0.4654], ["Al", 0.5922, 0.3231, 0.6755], ["O", 0.8674, 0.7511, 0.7025], ["Y", 0.2928, 0.5217, 0.6879], ["N", 0.459, 0.3502, 0.5363], ["O", 0.14, 0.8109, 0.5413], ["Y", 0.4658, 0.7613, 0.7444], ["Al", 0.0609, 0.3641, 0.579], ["O", 0.8728, 0.8756, 0.4389], ["O", 0.0222, 0.9576, 0.8977], ["N", 0.3513, 0.6422, 0.6345], ["O", 0.4523, 0.9909, 0.7574], ["N", 0.0518, 0.2785, 0.8191], ["Y", 0.5806, 0.6332, 0.6552], ["O", 0.0445, 0.8103, 0.8196], ["Y", 0.3646, 0.9045, 0.9085], ["Al", 0.1044, 0.2136, 0.7675], ["Al", 0.7322, 0.9599, 0.7754], ["Al", 0.725, 0.4961, 0.8902], ["O", 0.0115, 0.0283, 0.6603], ["O", 0.5334, 0.7256, 0.9509], ["Al", 0.1449, 0.3917, 0.849], ["N", 0.8204, 0.6341, 0.8822], ["N", 0.3907, 0.9178, 0.5313], ["Y", 0.064, 0.9164, 0.6028], ["Y", 0.0557, 0.2309, 0.6653], ["N", 0.839, 0.376, 0.8833], ["Y", 0.3454, 0.4205, 0.7928], ["Al", 0.7918, 0.4268, 0.607], ["Y", 0.4056, 0.3175, 0.6067], ["O", 0.3618, 0.3803, 0.4386], ["N", 0.9587, 0.384, 0.6214], ["Al", 0.3157, 0.2319, 0.702], ["O", 0.2504, 0.3312, 0.664], ["Y", 0.6711, 0.4468, 0.7733], ["O", 0.72, 0.7143, 0.4737], ["Al", 0.8902, 0.2809, 0.8392], ["Y", 0.5063, 0.4897, 0.9435], ["Y", 0.5644, 0.1589, 0.7546], ["Y", 0.8495, 0.7552, 0.8288], ["Al", 0.2672, 0.7775, 0.654], ["O", 0.8856, 0.3745, 0.9831], ["N", 0.295, 0.8255, 0.7084], ["O", 0.2514, 0.2004, 0.4729], ["N", 0.7681, 0.5896, 0.6243], ["Y", 0.0165, 0.4717, 0.7637], ["N", 0.987, 0.2692, 0.7288], ["O", 0.9477, 0.0452, 0.5609], ["O", 0.5236, 0.3193, 0.7981], ["N", 0.8719, 0.3977, 0.4537], ["Y", 0.591, 0.4954, 0.5211], ["O", 0.6531, 0.1371, 0.8862], ["Al", 0.7361, 0.0269, 0.8562], ["O", 0.5453, 0.6717, 0.5502], ["O", 0.3601, 0.8811, 0.4376], ["Y", 0.1238, 0.9455, 0.7129], ["N", 0.302, 0.9106, 0.6188], ["O", 0.4033, 0.8045, 0.8124], ["O", 0.9633, 0.6228, 0.5328], ["O", 0.3888, 0.5648, 0.7498], ["O", 0.639, 0.5961, 0.7253], ["O", 0.7835, 0.4658, 0.5446], ["O", 0.8721, 0.8451, 0.6051], ["O", 0.1217, 0.6055, 0.9895], ["Y", 0.8932, 0.1701, 0.5117], ["O", 0.0221, 0.0402, 0.4716], ["Y", 0.028, 0.0185, 0.8329], ["Al", 0.7652, 0.6878, 0.7384], ["O", 0.488, 0.4471, 0.6673], ["Y", 0.4244, 0.9817, 0.6802], ["N", 0.1682, 0.5212, 0.8121], ["O", 0.3854, 0.8799, 0.984], ["O", 0.3042, 0.4749, 0.9625], ["O", 0.0556, 0.5324, 0.4706], ["N", 0.7169, 0.5214, 0.9515], ["Y", 0.2375, 0.3041, 0.9318], ["Al", 0.0981, 0.8322, 0.9217], ["Al", 0.3946, 0.9911, 0.5816], ["O", 0.7351, 0.8791, 0.8794], ["Y", 0.9616, 0.6244, 0.6584], ["O", 0.8617, 0.0134, 0.9609], ["N", 0.4784, 0.1997, 0.6923], ["O", 0.8012, 0.2953, 0.7916], ["O", 0.8408, 0.5847, 0.7753], ["N", 0.9746, 0.7453, 0.9494], ["N", 0.6658, 0.3169, 0.6231], ["Al", 0.919, 0.4752, 0.509], ["O", 0.1089, 0.0526, 0.7711], ["O", 0.7284, 0.0394, 0.6233], ["Y", 0.759, 0.763, 0.9311], ["Y", 0.544, 0.1632, 0.5162], ["Y", 0.215, 0.9419, 0.4956], ["O", 0.2973, 0.3298, 0.8618], ["O", 0.5057, 0.5562, 0.4649], ["O", 0.2354, 0.5774, 0.531]]}, "definitions": "The barrier for holes is the channel's valence edge less the insulator's, and that for electrons is the insulator's conduction edge less the channel's. By our own rule, the glass's valence edge passes over one filled level for every 20 anions, which in oxides usually puts it 0.2 to 0.7 eV under the highest, and with nitrogen can put it further. Its conduction edge passes over up to as many empty levels that are spread over fewer than ten atoms.", "run_times": ["r²SCAN and HSE06 on the channel's crystal in our DFT code (8 atoms): 26 s on 16 vCPUs (Intel Xeon).", "melt, quench and vibrations of the glass with PET-MAD, 6 runs (115 atoms): 888 to 2,512 s each on 4 vCPUs (AMD EPYC, Intel Xeon).", "r²SCAN relaxation of the glass in our DFT code, 6 runs (115 atoms): 103 to 400 s each on 16 vCPUs (AMD EPYC, Intel Xeon).", "levels of the glass in our DFT code, once with HSE06 and twice with dielectric-dependent PBE0, 6 runs (115 atoms): 204 to 385 s each on 16 vCPUs (AMD EPYC, Intel Xeon).", "melt and quench of the insulator on the channel with PET-MAD, 10 runs (224 atoms): 1,008 to 1,258 s each on 16 vCPUs (AMD EPYC).", "r²SCAN relaxation of the stack in our DFT code, 10 runs (224 atoms): 82 to 234 s each on 16 vCPUs (AMD EPYC, Intel Xeon)."]}